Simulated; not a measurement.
{"formula": "AuSBr", "space_group": "P2_1/c", "property": "effective masses", "method": {"name": "r²SCAN+rVV10 without spin–orbit coupling or phonons, as the bare bands' conductivity masses, averaged over each edge's carriers at 300 K", "program": "The DFT code and BoltzTraP2 26.3.1", "known_error": "In our tests against HSE06 with spin–orbit coupling, r²SCAN's mean masses were 8% off for the electrons of 12 semiconductors and 13% off for the holes of nine, which were mostly too light."}, "notes": ["The layers lie in the bc plane.", "A carrier's mass is the harmonic mean over directions.", "The distance to the next band is the least at one k-point, among the states within 0.1 eV of the edge.", "Coordinates of k are in the reciprocal axes of the conventional cell.", "The remaining notes are on the crystal's structure and ground state.", "In our tests on compounds of Rh, Ir, Pd, Pt or Au with oxygen or a halogen, the gap in r²SCAN+rVV10 was typically 30 to 50% narrower than HSE06's, which may itself be too wide."], "caution": "The crystal's structure or ground state is in some doubt; see the notes after the results.", "values": {"electron_mass_mₑ": 1.4, "electron_masses_by_direction_mₑ": {"along b": 0.84, "at 20° from c": 1.4, "at 20° from the normal to the bc plane": 3.5}, "electron_mass_within_layers_mₑ": 1.1, "electron_density_of_states_mass_mₑ": 3.8, "effective_density_of_conduction_states_at_300_K_per_cm3": 1.9e+20, "conduction_bottom_at": "near k = (0, 0.42, 0)", "distance_to_the_next_conduction_band_eV": 0.0, "hole_mass_mₑ": 1.6, "hole_masses_by_direction_mₑ": {"at 14° from the normal to the ab plane": 1.3, "along b": 1.4, "at 14° from a": 2.7}, "hole_mass_within_layers_mₑ": 1.5, "hole_density_of_states_mass_mₑ": 4.4, "effective_density_of_valence_states_at_300_K_per_cm3": 2.3e+20, "valence_top_at": "near k = (0.06, 0, −0.06)", "distance_to_the_next_valence_band_eV": 0.0}, "structure": {"cell": {"a": 6.588, "b": 7.248, "c": 6.504, "beta": 107.22}, "sites": [["Au", "4e", 0.0323, 0.1254, 0.278], ["S", "4e", 0.1657, 0.6453, 0.9727], ["Br", "4e", 0.3242, 0.0892, 0.1117]], "relaxed_in": "r²SCAN+rVV10", "starting_structure": "a calculated one from the Alexandria database"}, "ground_state": {"method": "r²SCAN+rVV10", "program": "dft", "energy_above_hull_meV_per_atom": 18, "magnetic_order": "none"}, "notes_on_the_results": {"notes": ["The remaining notes are on the crystal's structure and ground state.", "The crystal lies 18 meV per atom above another structure of this formula, one from our own calculations in space group R-3."]}, "run_times": {"this_property": ["r²SCAN+rVV10 single point with band energies, 6 runs (12 atoms, 36 k-points): from 9 s (bands at 63 k-points) to 32 s (bands at 320 k-points) on 16 vCPUs, summing to 1.8 min.", "r²SCAN+rVV10 single point with band energies (12 atoms, 36 k-points, bands at 2 k-points): 15 s on 4 vCPUs (Intel Xeon).", "BoltzTraP2, band interpolation and Boltzmann transport (12 atoms, 10 bands, 760 irreducible k-points): 36 s on 4 vCPUs (AMD EPYC).", "Together these used 32 vCPU-minutes."]}}